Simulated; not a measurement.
{"formula": "CsCaF3", "space_group": "Pm-3m", "property": "point defect", "of": {"defect": "interstitial H"}, "method": {"name": "HSE06 supercell at one k-point, with the atoms held where r²SCAN left them after a search in PBEsol, and corrected for its size", "program": "VASP 6.6.1, with our DFT code for the band gap and the permittivities, and pydefect 0.10.1 for the correction", "known_error": "Hydrogen's levels were 0.09 eV from measured ones on average in eight semiconductors, though in wide gaps it came out deep where a shallow state is also seen."}, "notes": ["Charges from +1 to −1 were calculated, in a supercell of 50 atoms whose images lie 10.1 Å apart. There, at one mean-value k-point, away from Γ, VASP relaxed nine defect structures with PBEsol, and then, with r²SCAN, the best at each charge that the defect held. A relaxation stops, often at its first step in the second functional, once it is predicted to gain under 4 meV more in the first or 8 meV in the second, and that gain is counted. One that runs out of steps may have up to 50 meV left. The size correction (after Kumagai and Oba) uses a static permittivity of 8.1.", "Only its likeliest places were calculated, so a lower one may have been missed. Only the nearest neighbours are listed, so longer bonds may be left out.", "The remaining notes are on the crystal's structure and ground state.", "The gap of a halide in r²SCAN is typically 25 to 35% too narrow, by our tests."], "caution": "Some of these results are doubtful; see the notes after them.", "structure": {"cell": {"a": 4.517}, "sites": [["Cs", "1a", 0, 0, 0], ["Ca", "1b", 0.5, 0.5, 0.5], ["F", "3c", 0, 0.5, 0.5]], "relaxed_in": "r²SCAN", "starting_structure": "a calculated one from the Materials Project"}, "values": {"host_band_gap_eV": 9.24, "stable_charges": [1, -1], "transition_levels": [{"charges": "+1/-1", "above_valence_band_eV": 6.23, "below_conduction_band_eV": 3.01}]}, "ground_state": {"method": "r²SCAN", "program": "our DFT code", "energy_above_hull_meV_per_atom": 0, "magnetic_order": "none"}, "notes_on_the_results": {"notes": ["VASP then ran HSE06 on three of the defect's structures and on the perfect cell, with the atoms held. Those are the states that were stable in r²SCAN or might become so, and the hybrid hasn't tested any other charge. The valence-band top is the perfect cell's highest level, moved by r²SCAN's step from its k-point to the true top, and the gap of 9.2 eV is HSE06's by our DFT code.", "As the Fermi level rises through the gap, the defect's charge goes from +1 to −1. (+1/−1) lies 6.23 eV above the valence-band top and 3.01 eV below the conduction-band bottom. It takes more than one electron at once (negative U), and there the charge 0 lies 0.58 eV higher.", "Counting from the valence-band top, the study from r²SCAN's energies, in the same gap, has (+1/−1) at 6.11 eV.", "At a charge of +1, it has 2 F at 1.13 to 1.17 Å. At a charge of −1, it has 2 Ca at 2.28 Å, 3 F at 2.37 to 2.74 Å and 2 Cs at 2.70 Å, and one F atom has moved 1.2 Å away from it.", "HSE06 often makes so wide a gap too narrow, by a few tenths of an eV or, in the widest, by over 2 eV, so levels may lie further from one edge or both than is given, and one just inside the true gap may be missed."]}, "run_times": {"this_property": ["Our DFT code, r²SCAN single point (5 atoms, 5×5×5 k-mesh): 4 s on 4 vCPUs (Intel Xeon).", "Our DFT code, HSE06 single point with band energies (5 atoms, 54 k-points, bands at 1 k-point): 6 s on 16 vCPUs (AMD EPYC).", "Our DFT code, r²SCAN single point with band energies (5 atoms, 256 k-points, bands at 4 k-points): 5 s on 4 vCPUs (Intel Xeon).", "Our DFT code, r²SCAN DFPT Γ-point phonons, permittivity and Born charges with their ground state (5 atoms, 5×5×5 k-mesh, further k-points of its own for the field's response): 15 s on 4 vCPUs (AMD EPYC).", "pydefect, finite-size charge corrections, 11 runs: 1 to 3 s each on 4 vCPUs, summing to 19 s.", "Its runs, timed or not, include those on the perfect crystal, and the semilocal search for the defect's structures."]}}